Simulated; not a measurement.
{"formula": "Cs2SrSn2Se4", "space_group": "C2/m", "property": "relaxed structure and formation energy", "method": {"name": "r²SCAN+rVV10", "program": "dft"}, "notes": ["A learned potential took the relaxation's first steps, and DFT finished it. No distortion of lower symmetry was looked for, except any that an order of spins or orbitals brings, so the crystal may be unstable against one.", "The values with spin–orbit coupling rest on a further run, with no atom moved. All the others leave it out.", "The hull is built from a list of measured and predicted phases of these elements, in the same method. Most of those were relaxed by a learned potential and then loosely by DFT, which in a few left the potential's cell as it was.", "A label such as Se1 counts that element's sites, in the structure's order.", "Our list of phases has no other structure of this formula, so none was compared."], "caution": "Some of these results are doubtful; see the notes after them.", "values": {"formation_energy_eV_per_atom": -1.273, "energy_above_hull_meV_per_atom": 11, "cohesive_energy_eV_per_atom": 3.63, "band_gap_eV": 0.99, "gap_is_direct": false, "least_direct_gap_eV": 1.07, "density_g_per_cm3": 4.87, "volume_Å3_per_atom": 34.34, "magnetic_order": "none", "formation_energy_with_spin_orbit_eV_per_atom": -1.27, "band_gap_with_spin_orbit_eV": 0.97, "least_direct_gap_with_spin_orbit_eV": 1.05, "dimensions_of_bonding": 3, "is_polar": false, "nearest_neighbours_Å": {"Sn–Se": 2.62, "Sr–Se": 3.07, "Cs–Se": 3.54}, "neighbours": {"Cs": "7 Se at 3.54 to 3.81 Å and 1 Sn at 3.67 Å", "Sr": "6 Se (2 at 3.07 and 4 at 3.13 Å) [SrSe₆ octahedron, angles 85 to 95°]", "Sn": "3 Se (1 at 2.62 and 2 at 2.79 Å) and 2 Sn at 3.27 Å [SnSe₃, with angles of 99 and 101°]", "Se1": "2 Sn at 2.79 Å (99° apart), 1 Sr at 3.07 Å and 3 Cs (1 at 3.54 and 2 at 3.80 Å)", "Se2": "1 Sn at 2.62 Å, 2 Sr at 3.13 Å and 4 Cs (2 at 3.78 and 2 at 3.81 Å)"}, "shortest_distances_of_other_pairs_Å": {"Cs–Cs": 3.94, "Sr–Sn": 3.99}, "lowest_mixture_of_other_formulas": [{"formula": "Cs3SnSe3", "space_group": "C2/c", "share_of_atoms": 0.518, "formation_energy_eV_per_atom": -1.247, "structure_is_by_analogy": true}, {"formula": "SnSe", "space_group": "Pnma", "share_of_atoms": 0.222, "formation_energy_eV_per_atom": -0.478, "structure_is_from": "the Materials Project"}, {"formula": "SrSe", "space_group": "Fm-3m", "share_of_atoms": 0.222, "formation_energy_eV_per_atom": -2.388, "structure_is_from": "the Materials Project"}, {"formula": "Sn", "share_of_atoms": 0.037}], "energy_above_that_mixture_meV_per_atom": 11}, "structure": {"cell": {"a": 18.177, "b": 4.234, "c": 9.081, "beta": 117.82}, "sites": [["Cs", "4i", 0.1169, 0, 0.5438], ["Sr", "2a", 0, 0, 0], ["Sn", "4i", 0.3038, 0, 0.951], ["Se", "4i", 0.1875, 0, 0.2407], ["Se", "4i", 0.4554, 0, 0.1999]], "relaxed_in": "r²SCAN+rVV10", "before_relaxation": {"source": "a calculated one from the Alexandria database", "space_group": "C2/m", "cell": {"a": 18.659, "b": 4.324, "c": 9.187, "beta": 117.33}, "sites": [["Cs", "4i", 0.12, 0, 0.548], ["Sr", "2a", 0, 0, 0], ["Sn", "4i", 0.3084, 0, 0.9572], ["Se", "4i", 0.1845, 0, 0.2338], ["Se", "4i", 0.4582, 0, 0.2014]]}}, "notes_on_the_results": {"notes": ["Through its 6 Se, Sr shares edges with 2 Sr and 4 Sn. Through its 3 Se, Sn shares edges with 2 Sr, and corners with 2 Sn (Sn–Se–Sn 99°). That count leaves out Cs.", "The formation energy is relative to bcc Cs, fcc Sr (ferromagnetic in r²SCAN+rVV10, unlike the real metal; the moments lower that metal by about 8 meV per Sr atom), grey Sn and trigonal Se.", "No moments survive from a start with parallel spins.", "The band gap is indirect, from a point near k = (0.08, 0.1, 0.02) to Γ. At their nearest, the two edges' k-points lie 0.15 Å⁻¹ apart. The least direct gap lies at Γ. Here k is in the reciprocal axes of the conventional cell.", "At its size, the gap in r²SCAN+rVV10 is typically 20 to 40% too narrow, by our tests, and can be under half the real one."], "on_the_method": {"known_error": "On compounds with a large volume per atom in our tests, it missed measured formation enthalpies by 0.06 eV per atom and volumes by 1.7% on average. Its competing phases and elements may have used any of our builds. Put on one zero, their energies agreed within 0.13 meV per atom in nine of ten, but about one magnetic run in fifty ended in another state."}}, "run_times": {"relaxation_and_ground_state": ["The learned potential PET-MAD, first guess at the structure, which DFT may not use (9 atoms): 9 s on 4 vCPUs (AMD EPYC).", "r²SCAN+rVV10 single point, 3 runs (9 atoms): from 10 s (24 k-points) to 22 s (135 k-points) on 4 vCPUs (Intel Xeon), summing to 49 s.", "r²SCAN+rVV10 relaxation (9 atoms, 36 k-points, 8 steps): 9 s on 16 vCPUs (Intel Xeon).", "r²SCAN+rVV10 single point with band energies (9 atoms, 36 k-points, bands at 86 k-points): 10 s on 16 vCPUs (Intel Xeon).", "r²SCAN+rVV10 single point with band energies, 3 runs (9 atoms, 36 k-points): from 18 s (bands at 15 k-points) to 20 s (bands at 20 k-points) on 4 vCPUs (Intel Xeon), summing to 57 s.", "r²SCAN+rVV10+SOC single point with band energies (9 atoms, 24 k-points, bands at 12 k-points): 11 s on 16 vCPUs (Intel Xeon).", "Together these used 16 vCPU-minutes."]}}